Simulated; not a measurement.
{"formula": "Ba4Al3Ge5", "space_group": "P-6m2", "property": "electric field gradients and quadrupole couplings", "method": {"name": "r²SCAN", "program": "dft", "known_error": "In our tests on 74 crystals, 83 quadrupole couplings of various elements lay typically 10% from the measured ones, and within 25% four times in five, though small ones can be far off."}, "caution": "Some of these results are doubtful; see the notes after them.", "values": {"sites": null}, "structure": {"cell": {"a": 4.37, "c": 20.544}, "sites": [["Ba", "2g", 0, 0, 0.1263], ["Ba", "2g", 0, 0, 0.3812], ["Al", "1c", "1/3", "2/3", 0], ["Al", "2i", "2/3", "1/3", 0.2513], ["Ge", "1d", "1/3", "2/3", 0.5], ["Ge", "1e", "2/3", "1/3", 0], ["Ge", "1f", "2/3", "1/3", 0.5], ["Ge", "2h", "1/3", "2/3", 0.2533]], "relaxed_in": "r²SCAN", "starting_structure": "a calculated one, made by putting other elements into a structure from the Materials Project or the Crystallography Open Database and relaxing it with the learned potential PET-OMat"}, "ground_state": {"method": "r²SCAN", "program": "dft", "energy_above_hull_meV_per_atom": 34, "magnetic_order": "none"}, "notes_on_the_results": {"notes": ["The gradients are for atoms at rest. Vzz is the tensor's principal value of largest size, in 10²¹ V/m², and η its asymmetry. C_Q is the size of eQVzz/h, for ²⁷Al, which has spin 5/2 and Q = +146.6 mb (Stone, IAEA, INDC(NDS)-0833, 2021). A site's number counts its element's sites in the structure's order. None is given as a value, since a gradient at Al didn't settle.", "At Al1, Vzz = +0.010 along c and η = 0, so ²⁷Al has C_Q = 0.036 MHz and its highest NQR line at 0.011 MHz. A coarser mesh of k-points changes it by 192%.", "The gradient at Al2 didn't settle, since its Vzz of about +0.10 changes by 0.04 on a coarser mesh of k-points.", "By Löwdin's projections, Al1's p orbital along the axis of Vzz holds 0.80 electrons, and the two across it 0.65 each on average. These counts move charge from anions to cations, so they compare only between sites with like neighbours, and to about 0.03 electron. In our tests an imbalance of under 0.2 electron followed the gradient poorly.", "Vzz at other sites: Ba1 −0.73, Ba2 −1.16, Ge1 −9.73, Ge2 −1.52, Ge3 −10.1, Ge4 −1.36.", "At another element's site that isn't called unsure, a coarser mesh of k-points may change the gradient by up to a quarter, or by 0.04 × 10²¹ V/m² where it is small."]}, "run_times": {"this_property": ["r²SCAN single point with electric field gradients (12 atoms, 900 k-points): 17 s on 16 vCPUs (AMD EPYC).", "r²SCAN single point with electric field gradients (12 atoms, 363 k-points): 31 s on 4 vCPUs (AMD EPYC).", "r²SCAN single point (12 atoms, 363 k-points): 33 s on 4 vCPUs (AMD EPYC).", "Together these used 8.8 vCPU-minutes."]}}